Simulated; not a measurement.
{"formula": "La2O3", "space_group": "P-3m1", "property": "the elastic constants, and the bulk, shear and Young's moduli", "method": {"name": "small strains, starting from the crystal as relaxed in r²SCAN+D3", "program": "our DFT code", "run_in": "r²SCAN+D3", "as_run": ["Our DFT code strained the relaxed crystal, in r²SCAN+D3."], "by_quantity": ["bulk modulus: r²SCAN+D3, Hill's mean"], "in_general": "The cell is strained slightly along each independent direction, its atoms are relaxed, and the elastic constants are read from the stresses, in the ground state's own method and magnetic order. The moduli are Hill's means for a dense polycrystal at 0 K. They say how a perfect crystal gives at first, and nothing of when it yields or breaks. Our DFT code, VASP or ABINIT gives the forces and stresses, and our own scripts fit the constants to them. Outside our DFT code they also relax the atoms, and they correct VASP's stress for its cutoff."}, "notes": ["Our DFT code strained the relaxed crystal, in r²SCAN+D3."], "caution": "Some of these results are doubtful; see the notes after them.", "values": {"bulk_modulus_in_GPa": 125, "shear_modulus_in_GPa": 45, "Young's_modulus_in_GPa": 120}, "structure": {"cell": {"a": 3.928, "c": 6.084}, "sites": [["La", "2d", "1/3", "2/3", 0.2453], ["O", "1a", 0, 0, 0], ["O", "2d", "1/3", "2/3", 0.6466]], "relaxed_in": "r²SCAN+D3", "starting_structure": "a calculated one from the Materials Project"}, "notes_on_the_results": {"notes": ["Elastic constants in GPa (atoms relaxed under strains of about 1%, x along a and y in the plane of a and b): C₁₁ = 218, C₁₂ = 130, C₁₃ = 87.8, C₃₃ = 134, C₄₄ = 66.9, C₁₄ = 30.2.", "A polycrystal, by Hill's mean: bulk modulus 125 GPa, shear modulus 45.0 GPa, Young's modulus 120 GPa, Poisson's ratio 0.34. The crystal is so anisotropic that the mean is only a rough guide, since Reuss's and Voigt's bounds put the shear modulus between 36.9 and 53.0 GPa."]}, "run_times": {"this_calculation": ["Our DFT code, r²SCAN+D3 relaxation in a fixed cell for the elastic constants, 4 runs (5 atoms, 288 k-points): from 9 s (3 steps) to 11 s (4 steps) on 4 vCPUs (AMD EPYC), summing to 40 s."]}}